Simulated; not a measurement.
{"material": "Pt₃In on β-Ga₂O₃(100)", "family": "contacts to zinc oxide and gallium oxide", "design": {"semiconductor": "beta-Ga2O3", "face": "(100)", "contact": "Pt3In"}, "name": "Pt₃In on β-Ga₂O₃(100)", "semiconductor": "beta-Ga2O3", "semiconductor_face": "(100)", "contact": "Pt3In", "contact_structure": "relaxed from COD 9009698", "contact_space_group": "Pm-3m", "spin": "none, so any magnetic order is left out", "terminating_element": null, "segregated_element": null, "method": "Periodic cells of alternating semiconductor and contact, each with two interfaces and its own orientation of the contact, which takes the strain. The learned potential PET-MAD chose each cell's endings and arrangement. The DFT code then relaxed all but the semiconductor's middle in r²SCAN (PAW, 480 eV). A barrier joins r²SCAN's Fermi level to the bulk's HSE06 band edges through the electrostatic potential in that middle. It and the interface energy are means of the cell's two interfaces. The interface energy is against the bulk semiconductor and the strained contact, whose strain energy is the learned potential's, at the chemical potentials given, which are in the middle of any range that is left free, and against the pure element for any added atoms. That with no reservoir has each cell at the potentials that favour it least, of those that the two crystals allow. A relaxation has settled once its forces are under 0.12 eV/Å and the next step promises under 0.03 eV, or once they are under 0.35 eV/Å and two steps have gained under 0.03 eV.", "check_against_measurements": {"summary": "This method failed its comparison with measurements on such contacts. Against published electron barriers of 28 contacts on ZnO and β-Ga₂O₃, it was 0.57 eV off (root mean square), and 0.28 eV too low on average. The difference between two contacts was 0.75 eV off, which is worse than the 0.25 eV of predicting none, as it makes barriers vary with the metal far more than measured ones do. Compounds and interface energies are unchecked. That comparison came before the search was made to favour stoichiometric faces, and a rerun of most of its cases was still worse than predicting none. The calculated gaps of ZnO and β-Ga₂O₃ are only 2.50 and 4.19 eV, against a measured 3.35 (as quoted in Allen's thesis, University of Canterbury, 2008) and 4.88 (as quoted by Mock et al., Physical Review B 96, 245205, 2017), so hole barriers are probably too low. So these values are this method's, and aren't known to be a real contact's.", "properties": {}}, "notes": ["with one cell, the barrier is that of the arrangement found, and another search could give a different one", "every interface is clean and at 0 K; the search lets the outer 3 to 4 Å of each crystal mix, which for a reactive metal can take up most or all of the contact, as that may be only 11 Å thick", "the search is short and can miss the lowest arrangement, and the barriers have no image lowering or band bending", "the k-mesh is shifted to leave out the zone's centre, so states at a band's very edge aren't sampled; a negative barrier means that the Fermi level lies in the band, and its size is rough", "in choosing the cells, any more or less O than a stoichiometric face has was priced at whichever end of the semiconductor's range of chemical potentials favours it least"], "caution": "Some of these results are doubtful; see the notes after them.", "electron_barrier_eV": 0.64, "hole_barrier_eV": 3.55, "hse06_band_gap_eV": 4.19, "interface_energy_J_per_m2": 1.58, "interface_energy_with_no_reservoir_J_per_m2": 1.94, "values_are": "means over the cells", "cells_without_a_result": 0, "barrier_standard_error_eV": 0.59, "barrier_standard_error_is": "from the difference between a cell's two interfaces", "chemical_potentials_against_the_elements_eV": {"Ga": -2.61, "O": -1.74, "Pt": -0.29, "In": -0.87}, "cells": [{"contact_face": "(110)", "contact_strains_percent": [2.3, 0.9], "area_angstrom2": 70.6, "formula": "Ga64In16O96Pt37", "electron_barrier_eV": 0.64, "hole_barrier_eV": 3.55, "interface_energy_J_per_m2": 1.58, "rough_electron_barriers_at_the_semiconductors_upper_and_lower_faces_from_the_field_in_its_middle_eV": [0.05, 1.23], "k_mesh": [6, 2, 1], "largest_force_eV_per_angstrom": 0.113, "relaxation_settled": true, "thickest_mixed_layer_angstrom": 0.0, "contact_atoms": 53, "contact_atoms_over_3.6_angstrom_from_the_semiconductors": 40, "structure_from_the_learned_potential": {"lattice_angstrom": [[0.0, 5.808, 0.0], [-12.153, 0.0, 0.0], [-2.361, 1.908, 38.16]], "species": ["In", "Pt", "Pt", "Pt", "In", "In", "Pt", "Pt", "Pt", "Pt", "Pt", "Pt", "Pt", "In", "In", "In", "Ga", "O", "O", "O", "O", "O", "O", "O", "O", "Ga", "Ga", "Ga", "Ga", "Ga", "Ga", "Ga", "O", "O", "O", "O", "O", "O", "O", "O", "Ga", "Ga", "Ga", "Ga", "Ga", "Ga", "Ga", "Ga", "O", "O", "O", "O", "O", "O", "O", "O", "O", "O", "O", "O", "O", "O", "O", "O", "Ga", "Ga", "Ga", "Ga", "Ga", "Ga", "Ga", "Ga", "O", "O", "O", "O", "O", "O", "O", "O", "Ga", "Ga", "Ga", "Ga", "Ga", "Ga", "Ga", "Ga", "O", "O", "O", "O", "O", "O", "O", "O", "O", "O", "O", "O", "O", "O", "O", "O", "Ga", "Ga", "Ga", "Ga", "Ga", "Ga", "Ga", "Ga", "O", "O", "O", "O", "O", "O", "O", "O", "Ga", "Ga", "Ga", "Ga", "Ga", "Ga", "Ga", "Ga", "O", "O", "O", "O", "O", "O", "O", "O", "O", "O", "O", "O", "O", "O", "O", "O", "Ga", "Ga", "Ga", "Ga", "Ga", "Ga", "Ga", "Ga", "O", "O", "O", "O", "O", "O", "O", "O", "Ga", "Ga", "Ga", "Ga", "Ga", "Ga", "Ga", "O", "O", "Ga", "O", "O", "O", "O", "O", "O", "Pt", "In", "In", "In", "In", "Pt", "Pt", "Pt", "Pt", "Pt", "Pt", "Pt", "Pt", "In", "Pt", "Pt", "Pt", "In", "In", "Pt", "Pt", "Pt", "Pt", "Pt", "Pt", "Pt", "Pt", "Pt", "In", "In", "In", "Pt", "Pt", "Pt", "Pt", "Pt", "Pt"], "cartesian_positions_angstrom": [[-9.149, 3.995, -15.98], [-1.046, 1.122, -15.942], [-5.1, 1.124, -15.916], [-9.144, 1.101, -15.945], [-1.065, 4.011, -15.681], [-5.083, 4.009, -15.663], [-11.154, 5.484, -14.515], [-7.15, 5.486, -14.468], [-11.154, 2.562, -14.488], [-7.152, 2.56, -14.466], [-3.067, 5.492, -14.347], [-3.067, 2.549, -14.315], [-9.156, 4.032, -13.271], [-0.99, 1.014, -13.237], [-5.138, 1.01, -13.221], [-9.169, 1.105, -13.069], [-3.057, 3.982, -12.284], [-4.948, 1.512, -11.2], [-1.112, 1.527, -11.208], [-1.468, 4.358, -11.19], [-4.629, 4.335, -11.183], [-10.474, 1.593, -11.104], [-7.696, 1.637, -11.062], [-10.67, 4.201, -10.92], [-7.571, 4.222, -10.918], [-0.061, 3.041, -10.746], [-6.052, 3.005, -10.74], [-9.109, 2.988, -10.693], [-1.494, 0.078, -10.069], [-4.583, 0.056, -10.067], [-10.63, 0.064, -10.034], [-7.59, 0.077, -10.029], [-3.037, 0.096, -9.102], [0.004, 0.046, -9.013], [-6.074, 0.045, -9.002], [-9.113, 0.03, -8.998], [-3.037, 2.896, -8.925], [-0.017, 2.891, -8.882], [-6.062, 2.896, -8.872], [-9.117, 2.892, -8.817], [-1.595, 2.936, -7.872], [-4.48, 2.934, -7.873], [-10.662, 2.94, -7.801], [-7.571, 2.94, -7.798], [-3.038, 5.766, -7.063], [-0.019, 5.758, -7.036], [-9.115, 5.751, -7.036], [-6.056, 5.754, -7.033], [-1.524, 4.56, -7.006], [-4.547, 4.557, -7.003], [-10.645, 4.557, -6.974], [-7.586, 4.556, -6.969], [-10.642, 1.339, -6.883], [-1.513, 1.342, -6.886], [-4.561, 1.341, -6.884], [-7.59, 1.338, -6.881], [-3.036, 0.155, -5.055], [0.003, 0.156, -5.049], [-9.116, 0.156, -5.056], [-6.078, 0.157, -5.048], [-3.038, 2.77, -4.931], [0.0, 2.77, -4.931], [-9.115, 2.77, -4.931], [-6.076, 2.77, -4.931], [-1.519, 1.561, -4.864], [-10.634, 1.561, -4.864], [-7.596, 1.561, -4.864], [-4.557, 1.561, -4.864], [-3.038, 4.38, -4.054], [0.0, 4.38, -4.054], [-9.115, 4.38, -4.054], [-6.076, 4.38, -4.054], [-1.519, 4.423, -3.02], [-10.634, 4.423, -3.02], [-7.596, 4.423, -3.02], [-4.557, 4.423, -3.02], [-1.519, 1.426, -2.931], [-10.634, 1.426, -2.931], [-7.596, 1.426, -2.931], [-4.557, 1.426, -2.931], [0.0, 1.469, -1.897], [-9.115, 1.469, -1.897], [-6.076, 1.469, -1.897], [-3.038, 1.469, -1.897], [-1.519, 4.288, -1.087], [-10.634, 4.288, -1.087], [-7.596, 4.288, -1.087], [-4.557, 4.288, -1.087], [0.0, 3.079, -1.02], [-9.115, 3.079, -1.02], [-6.076, 3.079, -1.02], [-3.038, 3.079, -1.02], [0.0, 5.69, -0.913], [-9.115, 5.69, -0.913], [-6.076, 5.69, -0.913], [-3.038, 5.69, -0.913], [-1.519, 4.504, 0.913], [-10.634, 4.504, 0.913], [-7.596, 4.504, 0.913], [-4.557, 4.504, 0.913], [-1.519, 1.308, 1.02], [-10.634, 1.308, 1.02], [-7.596, 1.308, 1.02], [-4.557, 1.308, 1.02], [0.0, 0.099, 1.087], [-9.115, 0.099, 1.087], [-6.076, 0.099, 1.087], [-3.038, 0.099, 1.087], [-1.519, 2.918, 1.897], [-10.634, 2.918, 1.897], [-7.596, 2.918, 1.897], [-4.557, 2.918, 1.897], [0.0, 2.961, 2.931], [-9.115, 2.961, 2.931], [-6.076, 2.961, 2.931], [-3.038, 2.961, 2.931], [0.0, 5.772, 3.02], [-9.115, 5.772, 3.02], [-6.076, 5.772, 3.02], [-3.038, 5.772, 3.02], [-10.634, 0.006, 4.054], [-7.596, 0.006, 4.054], [-4.557, 0.006, 4.054], [-1.519, 0.006, 4.054], [0.0, 2.826, 4.864], [-9.115, 2.826, 4.864], [-6.076, 2.826, 4.864], [-3.038, 2.826, 4.864], [-10.634, 1.616, 4.931], [-7.596, 1.616, 4.931], [-4.557, 1.616, 4.931], [-1.519, 1.616, 4.931], [-10.624, 4.234, 5.072], [-7.596, 4.233, 5.07], [-4.565, 4.233, 5.07], [-1.521, 4.232, 5.063], [-0.007, 3.048, 6.883], [-3.037, 3.046, 6.887], [-6.079, 3.035, 6.906], [-9.106, 3.038, 6.913], [-0.012, 5.643, 6.981], [-3.036, 5.632, 6.998], [-6.076, 5.631, 7.017], [-9.11, 5.635, 7.036], [-10.643, 4.443, 7.045], [-4.554, 4.431, 7.05], [-7.595, 4.429, 7.047], [-1.519, 4.431, 7.054], [-3.03, 1.449, 7.802], [-0.006, 1.452, 7.807], [-6.094, 1.444, 7.842], [-9.104, 1.451, 7.864], [-1.521, 1.508, 8.865], [-4.548, 1.478, 8.852], [-10.655, 1.486, 8.862], [-7.586, 1.46, 8.937], [-10.68, 4.334, 9.01], [-4.524, 4.308, 9.037], [-1.518, 4.326, 9.051], [-7.574, 4.317, 9.036], [-9.138, 4.328, 9.992], [-6.048, 4.291, 10.044], [-3.022, 4.372, 10.1], [-0.007, 4.362, 10.1], [-4.506, 1.468, 10.718], [-1.507, 1.46, 10.757], [-10.672, 1.455, 10.754], [-9.168, 0.14, 10.91], [-9.19, 2.743, 10.932], [-7.644, 1.529, 10.855], [-3.011, 0.215, 10.986], [-0.017, 0.203, 10.985], [-6.041, 2.692, 11.024], [-5.958, 0.103, 11.021], [-0.015, 2.75, 11.086], [-3.03, 2.759, 11.099], [-8.787, 0.683, 13.084], [-6.202, 0.02, 13.222], [-11.512, 3.037, 13.871], [-3.357, 3.013, 13.877], [-7.552, 2.924, 13.948], [-11.415, 0.181, 13.962], [-3.468, 0.11, 14.051], [-1.356, 4.466, 15.123], [-1.373, 1.58, 15.132], [-9.465, 4.435, 15.18], [-5.48, 4.291, 15.215], [-5.443, 1.562, 15.298], [-9.487, 1.558, 15.405], [-7.448, 0.08, 16.632], [-3.374, 3.022, 16.685], [-7.464, 2.999, 16.715], [-11.52, 3.029, 16.691], [-11.543, 0.098, 16.679], [-3.399, 0.101, 16.737], [-5.434, 4.475, 18.076], [-9.468, 4.496, 18.052], [-1.387, 4.469, 18.05], [-5.436, 1.55, 18.109], [-9.48, 1.583, 18.133], [-1.381, 1.566, 18.04], [-7.447, 0.116, 19.522], [-11.51, 0.115, 19.442], [-3.425, 0.116, 19.536], [-7.428, 3.026, 19.498], [-11.507, 3.028, 19.475], [-3.44, 3.019, 19.47], [-5.441, 1.533, 20.938], [-9.46, 1.539, 20.882], [-1.397, 1.552, 20.831], [-5.439, 4.495, 20.935], [-9.462, 4.476, 20.848], [-1.404, 4.479, 20.838]]}, "structure_relaxed_in_r2scan": {"lattice_angstrom": [[0.0, 5.808, 0.0], [-12.153, 0.0, 0.0], [-2.35, 1.919, 38.172]], "species": ["In", "Pt", "Pt", "Pt", "In", "In", "Pt", "Pt", "Pt", "Pt", "Pt", "Pt", "Pt", "In", "In", "In", "Ga", "O", "O", "O", "O", "O", "O", "O", "O", "Ga", "Ga", "Ga", "Ga", "Ga", "Ga", "Ga", "O", "O", "O", "O", "O", "O", "O", "O", "Ga", "Ga", "Ga", "Ga", "Ga", "Ga", "Ga", "Ga", "O", "O", "O", "O", "O", "O", "O", "O", "O", "O", "O", "O", "O", "O", "O", "O", "Ga", "Ga", "Ga", "Ga", "Ga", "Ga", "Ga", "Ga", "O", "O", "O", "O", "O", "O", "O", "O", "Ga", "Ga", "Ga", "Ga", "Ga", "Ga", "Ga", "Ga", "O", "O", "O", "O", "O", "O", "O", "O", "O", "O", "O", "O", "O", "O", "O", "O", "Ga", "Ga", "Ga", "Ga", "Ga", "Ga", "Ga", "Ga", "O", "O", "O", "O", "O", "O", "O", "O", "Ga", "Ga", "Ga", "Ga", "Ga", "Ga", "Ga", "Ga", "O", "O", "O", "O", "O", "O", "O", "O", "O", "O", "O", "O", "O", "O", "O", "O", "Ga", "Ga", "Ga", "Ga", "Ga", "Ga", "Ga", "Ga", "O", "O", "O", "O", "O", "O", "O", "O", "Ga", "Ga", "Ga", "Ga", "Ga", "Ga", "Ga", "O", "O", "Ga", "O", "O", "O", "O", "O", "O", "Pt", "In", "In", "In", "In", "Pt", "Pt", "Pt", "Pt", "Pt", "Pt", "Pt", "Pt", "In", "Pt", "Pt", "Pt", "In", "In", "Pt", "Pt", "Pt", "Pt", "Pt", "Pt", "Pt", "Pt", "Pt", "In", "In", "In", "Pt", "Pt", "Pt", "Pt", "Pt", "Pt"], "cartesian_positions_angstrom": [[-9.144, 4.0, -15.99], [-1.038, 1.124, -15.938], [-5.099, 1.125, -15.947], [-9.138, 1.109, -15.973], [-1.016, 4.016, -15.68], [-5.106, 4.013, -15.674], [-11.121, 5.504, -14.511], [-7.151, 5.508, -14.494], [-11.13, 2.554, -14.491], [-7.145, 2.552, -14.486], [-3.057, 5.453, -14.331], [-3.053, 2.571, -14.316], [-9.134, 4.047, -13.262], [-1.01, 1.042, -13.244], [-5.099, 1.05, -13.249], [-9.146, 1.132, -13.077], [-3.045, 3.96, -12.27], [-4.969, 1.48, -11.197], [-1.113, 1.48, -11.192], [-1.455, 4.298, -11.159], [-4.629, 4.297, -11.157], [-10.528, 1.652, -11.0], [-7.696, 1.662, -10.99], [-10.671, 4.225, -10.897], [-7.564, 4.231, -10.896], [-0.02, 2.984, -10.732], [-6.066, 2.982, -10.729], [-9.114, 3.013, -10.691], [-1.493, 0.028, -10.068], [-4.588, 0.029, -10.071], [-10.642, 0.073, -10.013], [-7.59, 0.078, -10.013], [-3.041, 0.078, -9.087], [-0.008, 0.038, -8.98], [-6.07, 0.04, -8.979], [-9.116, 0.042, -8.976], [-3.039, 2.893, -8.901], [-0.018, 2.898, -8.854], [-6.06, 2.901, -8.852], [-9.116, 2.922, -8.802], [-1.592, 2.934, -7.863], [-4.486, 2.935, -7.862], [-10.659, 2.945, -7.797], [-7.573, 2.946, -7.797], [-3.039, 5.762, -7.068], [-0.02, 5.753, -7.031], [-9.116, 5.751, -7.035], [-6.058, 5.753, -7.032], [-1.528, 4.554, -6.974], [-4.55, 4.554, -6.972], [-10.644, 4.556, -6.94], [-7.587, 4.556, -6.939], [-10.64, 1.34, -6.864], [-1.517, 1.336, -6.866], [-4.56, 1.336, -6.866], [-7.591, 1.34, -6.864], [-3.038, 0.164, -5.031], [0.002, 0.165, -5.025], [-9.116, 0.164, -5.032], [-6.079, 0.165, -5.025], [-3.038, 2.77, -4.931], [0.0, 2.77, -4.931], [-9.115, 2.77, -4.931], [-6.076, 2.77, -4.931], [-1.519, 1.561, -4.864], [-10.634, 1.561, -4.864], [-7.596, 1.561, -4.864], [-4.557, 1.561, -4.864], [-3.038, 4.38, -4.054], [0.0, 4.38, -4.054], [-9.115, 4.38, -4.054], [-6.076, 4.38, -4.054], [-1.519, 4.423, -3.02], [-10.634, 4.423, -3.02], [-7.596, 4.423, -3.02], [-4.557, 4.423, -3.02], [-1.519, 1.426, -2.931], [-10.634, 1.426, -2.931], [-7.596, 1.426, -2.931], [-4.557, 1.426, -2.931], [0.0, 1.469, -1.897], [-9.115, 1.469, -1.897], [-6.076, 1.469, -1.897], [-3.038, 1.469, -1.897], [-1.519, 4.288, -1.087], [-10.634, 4.288, -1.087], [-7.596, 4.288, -1.087], [-4.557, 4.288, -1.087], [0.0, 3.079, -1.02], [-9.115, 3.079, -1.02], [-6.076, 3.079, -1.02], [-3.038, 3.079, -1.02], [0.0, 5.69, -0.913], [-9.115, 5.69, -0.913], [-6.076, 5.69, -0.913], [-3.038, 5.69, -0.913], [-1.519, 4.504, 0.913], [-10.634, 4.504, 0.913], [-7.596, 4.504, 0.913], [-4.557, 4.504, 0.913], [-1.519, 1.308, 1.02], [-10.634, 1.308, 1.02], [-7.596, 1.308, 1.02], [-4.557, 1.308, 1.02], [0.0, 0.099, 1.087], [-9.115, 0.099, 1.087], [-6.076, 0.099, 1.087], [-3.038, 0.099, 1.087], [-1.519, 2.918, 1.897], [-10.634, 2.918, 1.897], [-7.596, 2.918, 1.897], [-4.557, 2.918, 1.897], [0.0, 2.961, 2.931], [-9.115, 2.961, 2.931], [-6.076, 2.961, 2.931], [-3.038, 2.961, 2.931], [0.0, 5.772, 3.02], [-9.115, 5.772, 3.02], [-6.076, 5.772, 3.02], [-3.038, 5.772, 3.02], [-10.634, 0.006, 4.054], [-7.596, 0.006, 4.054], [-4.557, 0.006, 4.054], [-1.519, 0.006, 4.054], [0.0, 2.826, 4.864], [-9.115, 2.826, 4.864], [-6.076, 2.826, 4.864], [-3.038, 2.826, 4.864], [-10.634, 1.616, 4.931], [-7.596, 1.616, 4.931], [-4.557, 1.616, 4.931], [-1.519, 1.616, 4.931], [-10.623, 4.227, 5.051], [-7.599, 4.227, 5.052], [-4.57, 4.226, 5.05], [-1.523, 4.224, 5.041], [-0.01, 3.049, 6.862], [-3.043, 3.048, 6.865], [-6.087, 3.037, 6.886], [-9.109, 3.036, 6.895], [-0.015, 5.645, 6.944], [-3.042, 5.635, 6.957], [-6.085, 5.638, 6.989], [-9.112, 5.642, 7.007], [-10.644, 4.446, 7.04], [-4.562, 4.436, 7.046], [-7.601, 4.431, 7.049], [-1.522, 4.434, 7.046], [-3.04, 1.445, 7.792], [-0.01, 1.448, 7.798], [-6.108, 1.444, 7.847], [-9.107, 1.448, 7.876], [-1.529, 1.498, 8.835], [-4.556, 1.475, 8.83], [-10.664, 1.476, 8.846], [-7.592, 1.459, 8.936], [-10.688, 4.333, 8.978], [-4.535, 4.318, 9.002], [-1.526, 4.333, 9.011], [-7.584, 4.318, 9.014], [-9.152, 4.324, 9.985], [-6.056, 4.302, 10.03], [-3.03, 4.366, 10.073], [-0.018, 4.356, 10.076], [-4.512, 1.465, 10.708], [-1.519, 1.454, 10.739], [-10.684, 1.447, 10.755], [-9.196, 0.135, 10.878], [-9.205, 2.736, 10.905], [-7.652, 1.524, 10.889], [-3.023, 0.211, 10.933], [-0.032, 0.194, 10.952], [-6.035, 2.696, 10.982], [-5.977, 0.113, 10.994], [-0.032, 2.739, 11.024], [-3.035, 2.75, 11.035], [-8.731, 0.629, 13.092], [-6.136, 0.026, 13.255], [-11.489, 3.094, 13.861], [-3.327, 3.035, 13.888], [-7.524, 2.964, 13.93], [-11.38, 0.221, 13.962], [-3.435, 0.14, 14.076], [-1.335, 4.501, 15.166], [-1.335, 1.618, 15.165], [-9.425, 4.488, 15.165], [-5.436, 4.321, 15.266], [-5.427, 1.59, 15.309], [-9.478, 1.604, 15.371], [-7.437, 0.092, 16.645], [-3.348, 3.019, 16.722], [-7.452, 2.998, 16.711], [-11.481, 3.043, 16.692], [-11.525, 0.117, 16.676], [-3.347, 0.109, 16.761], [-5.399, 4.497, 18.095], [-9.45, 4.503, 18.048], [-1.344, 4.464, 18.065], [-5.404, 1.536, 18.117], [-9.468, 1.589, 18.121], [-1.359, 1.587, 18.063], [-7.437, 0.122, 19.549], [-11.497, 0.119, 19.43], [-3.384, 0.119, 19.577], [-7.392, 3.03, 19.485], [-11.477, 3.032, 19.462], [-3.444, 3.02, 19.495], [-5.425, 1.53, 20.962], [-9.464, 1.55, 20.868], [-1.362, 1.57, 20.842], [-5.422, 4.516, 20.954], [-9.465, 4.482, 20.836], [-1.373, 4.48, 20.844]]}}], "notes_on_the_results": {"notes": ["at electron barriers under 0.31 eV the Fermi level is inside r²SCAN's own conduction band, whose electrons may hold the barrier up", "the search could add or remove atoms at the chemical potentials given, as if from a reservoir, and the interface energy includes what that gained; had the two crystals been their only source, with pure elements left over, the same cells would give 1.94 J/m², or less if those elements reacted in turn", "the valence edge is the highest level on the k-mesh, without spin–orbit coupling, so the gap and the hole barrier may be a little over this method's converged values"]}, "run_times": ["structure search with the learned potential PET-MAD (213 atoms): 1,002 s on 16 vCPUs (Intel Xeon).", "r²SCAN relaxation (213 atoms): 925 s on 16 vCPUs (Intel Xeon).", "r²SCAN single point (213 atoms): 1,038 s on 16 vCPUs (AMD EPYC)."]}